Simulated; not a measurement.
{"material": "amorphous Ti₇₁Nb₉Te₂₀ oxide", "nominal_atomic_percent": {"Nb": 2.96, "O": 67.16, "Te": 6.57, "Ti": 23.32}, "how_its_cells_were_made": "The learned potential PET-MAD-S 1.6 cooled 6 melts of about 100 atoms (starting temperature 2900 to 3300 K) at 63 to 72 K/ps, with its pressure corrected to DFT's, to 45% of their starting temperature, and then to 300 K in a few ps. VASP, in r²SCAN+rVV10 without spin, then relaxed each glass's atoms and volume at 0 K. Springs kept the hot anions from pairing. So fast a quench leaves more disorder than a real glass has, and the composition may really crystallise or unmix.", "cell": "Number 5 of 6. One cell's values scatter about the glass's.", "atoms_in_the_cell": {"Nb": 2, "O": 65, "Te": 7, "Ti": 23}, "structure": {"method": "A learned potential's quench, last relaxed in r²SCAN+rVV10 by our DFT code.", "cubic_cell_side_angstrom": 10.716, "positions_angstrom": {"Nb": [[6.53, 6.32, 6.85], [8.36, 3.93, 10.58]], "O": [[6.5, 0.43, 9.33], [3.54, 9.29, 1.43], [0.55, 10.61, 6.78], [3.33, 0.08, 4.94], [3.35, 7.33, 10.45], [6.63, 5.49, 5.14], [10.59, 8.57, 1.04], [9.05, 5.68, 9.92], [10.49, 7.68, 5.46], [0.69, 3.87, 3.63], [5.5, 7.26, 1.43], [10.34, 10.43, 3.99], [10.55, 3.8, 10.64], [10.4, 1.13, 8.96], [3.48, 3.09, 3.75], [8.11, 1.3, 7.32], [4.07, 0.5, 10.42], [1.78, 2.03, 9.55], [0.99, 0.15, 0.42], [0.89, 7.37, 3.18], [3.15, 8.16, 4.09], [7.01, 4.54, 7.54], [8.7, 10.2, 1.97], [4.93, 7.31, 6.3], [4.28, 9.19, 8.27], [5.42, 1.54, 4.6], [7.4, 2.99, 5.5], [8.34, 3.33, 1.67], [5.59, 0.62, 6.85], [9.11, 3.48, 8.65], [5.67, 9.77, 3.26], [6.76, 3.12, 9.81], [6.09, 3.59, 3.17], [7.53, 1.23, 3.49], [6.81, 5.74, 2.69], [2.24, 8.19, 6.52], [4.11, 4.48, 7.72], [4.03, 0.87, 2.46], [10.31, 1.44, 1.9], [9.1, 9.64, 9.38], [4.62, 2.44, 8.92], [3.75, 5.1, 2.02], [9.35, 6.07, 2.0], [7.65, 10.13, 5.29], [8.02, 7.42, 6.82], [5.73, 6.37, 8.59], [9.96, 2.27, 5.76], [10.32, 7.6, 8.21], [8.81, 1.68, 10.59], [0.67, 6.73, 10.31], [1.69, 5.57, 5.35], [4.6, 4.86, 10.47], [1.86, 10.37, 2.67], [2.01, 2.38, 1.39], [7.86, 8.02, 3.23], [5.03, 2.86, 1.19], [1.37, 9.42, 9.12], [1.48, 5.28, 1.47], [6.99, 5.24, 0.36], [2.98, 0.93, 7.7], [1.61, 2.0, 5.03], [1.59, 3.47, 7.13], [2.17, 4.64, 9.57], [6.58, 0.98, 1.22], [9.77, 4.64, 6.18]], "Te": [[0.06, 5.2, 9.21], [3.58, 7.52, 7.62], [3.59, 1.93, 5.29], [7.63, 4.37, 3.99], [7.69, 7.04, 1.58], [9.56, 8.57, 6.76], [4.75, 8.5, 0.26]], "Ti": [[2.74, 0.58, 1.14], [2.96, 5.59, 0.26], [0.24, 0.85, 5.27], [8.42, 0.61, 9.05], [1.6, 7.3, 4.91], [3.69, 9.7, 3.46], [6.99, 1.08, 5.7], [0.28, 6.75, 1.67], [5.57, 1.72, 10.48], [5.47, 4.7, 1.56], [8.71, 3.3, 6.92], [10.66, 8.61, 9.82], [8.44, 1.35, 1.83], [5.63, 1.72, 2.72], [2.15, 3.77, 2.6], [0.23, 1.88, 10.69], [1.32, 0.39, 8.38], [5.54, 4.42, 8.82], [7.44, 9.79, 3.48], [2.83, 3.21, 8.41], [0.66, 3.94, 5.52], [0.06, 10.27, 2.16], [4.65, 0.31, 8.3]]}}, "density": {"method": "The volume that VASP's r²SCAN+rVV10 gave after the learned potential's quench.", "known_error": "It was 4% from the measured density (root mean square) in 45 oxide glasses and dense films.", "g_per_cm3": 4.35}, "thermal_conductivity": {"method": "Calculated by the harmonic theory of Allen and Feldman, in r²SCAN+rVV10 without spin, by our plane-wave PAW DFT code. That relaxed the cell's atoms again at its volume, to 0.003 eV/Å, and found its force constants by perturbation theory, at 500 eV and Γ. They were interpolated to 4×4×4 wavevectors, with the long-ranged forces of the Born charges. A mode's diffusivity sums its couplings to the others by the heat flux, and we gave that sum's delta function a Gaussian's standard deviation of 1.2 meV, which is four spacings of the lower half of the modes. The modes have Bose–Einstein statistics, and the structure is frozen at every temperature. Anharmonicity, the long free paths of sound waves, any electrons' heat and a film's interfaces are left out.", "known_error": "It usually reads low, and it failed its check on films. For about 55 bulk oxide glasses at room temperature, it gave a median 0.8 of the measured value, and 0.65 to 1.1 for eight in ten. About a quarter of those were measured as diffusivities, which we multiplied by our own heat capacities. For 19 oxide and nitride films the median was 0.8 too, but that range was 0.5 to 1.6, and it predicted the changes between one laboratory's films no better than assuming none. In–Zn and In–Ga–Zn oxides read 0.45 to 0.75, and no oxide of Hf or Zr could be checked. Other temperatures are nearly unchecked, and the cold values can be much lower still, as Si₃N₄'s was at 100 K.", "at_300_k_w_per_m_k": 0.954, "along_x_y_and_z_at_300_k_w_per_m_k": [1.05, 0.833, 0.979], "by_temperature_w_per_m_k": {"100 K": 0.438, "150 K": 0.634, "200 K": 0.777, "250 K": 0.88, "300 K": 0.954, "400 K": 1.05, "500 K": 1.1, "600 K": 1.13}}, "dielectric_response": {"method": "Perturbation theory in r²SCAN+rVV10 by our DFT code, on a shifted 2×2×2 mesh, with the ions' part from the harmonic modes at Γ. One soft mode can dominate that part in a cell.", "known_error": "These weren't themselves checked against measurements. In 356 oxide cells both constants were a median 2% above those of a method in VASP, whose static constant erred by about 25% against measured oxides. That one was 1.6 to 1.8 times too high for five of nine films with much La or Zr, and only 0.4 to 0.6 of the four highest measured constants, those of Nb₂O₅, SrTa₂O₆, LaLuO₃ and a bismuth borate.", "electronic_dielectric_constant": 5.26, "static_dielectric_constant": 25.3, "mean_born_charges_e": {"Nb": 6.04, "O": -2.57, "Te": 4.81, "Ti": 5.26}}, "run_times": ["r²SCAN+rVV10 relaxation, perturbation theory with a field and Allen–Feldman sums in our DFT code (97 atoms): 574 s on 16 vCPUs (AMD EPYC)."]}